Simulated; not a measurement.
{"formula": "Y5Rh2Pt2", "space_group": "Cmce", "property": "Bader charges", "method": {"name": "r²SCAN, with Bader's analysis of the density", "program": "our DFT code", "known_error": "In our tests on over 100 crystals, our DFT code's and VASP's mean charges of an element differed by 0.01 e in the median, and by about 0.3 e at most, in perchlorates, where our DFT code's match a calculation with all the electrons."}, "notes": ["Sites are numbered by element in the order of the structure's list, and are given only where an element's atoms differ by 0.05 e or more.", "A Bader charge is not an oxidation state: in a salt it's usually smaller, and in an alloy it also counts how the atoms share the space.", "Our own script averages the atoms' charges, and gives any maximum of the density on a bond between two like atoms of a non-metal or metalloid to those atoms.", "Electrons between the atoms, as in an electride, count as an atom's unless the density has a maximum there.", "The values leave out spin–orbit coupling."], "structure": {"cell": {"a": 14.801, "b": 7.409, "c": 7.487}, "sites": [["Y", "4a", 0, 0, 0], ["Y", "16g", 0.1367, 0.1731, 0.3308], ["Rh", "8f", 0, 0.1288, 0.6275], ["Pt", "8d", 0.2027, 0, 0]], "relaxed_in": "r²SCAN", "starting_structure": "a calculated one from the Alexandria database"}, "values": {"mean_charges_e": {"Y": 1.63, "Rh": -1.94, "Pt": -2.14}, "charges_of_unlike_sites_e": {"Y1": 1.54, "Y2": 1.65}, "mean_basin_volumes_Å3": {"Y": 15.9, "Rh": 28.7, "Pt": 34.3}}, "ground_state": {"method": "r²SCAN", "program": "our DFT code", "energy_above_hull_meV_per_atom": 29, "magnetic_order": "none"}, "run_times": {"this_property": ["Our DFT code, r²SCAN single point with Bader charges (18 atoms, 300 k-points): 28 s on 16 vCPUs (Intel Xeon)."]}}